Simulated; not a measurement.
{"formula": "Sb2S3", "space_group": "Pnma", "property": "sound speeds, the Debye temperature, and rough estimates of the thermal conductivity", "method": {"name": "Christoffel's equation for sound, starting from the crystal as relaxed in rev-vdW-DF2", "program": "VASP 6.6.1", "run_in": "rev-vdW-DF2", "by_quantity": ["Debye temperature, longitudinal speed of sound, transverse speed of sound: rev-vdW-DF2, from the elastic constants"], "in_general": "The elastic constants, from strained cells in the ground state's own method, give the speeds and the Debye temperature. Cahill's model gives the conductivity of a glass, and Slack's formula a rough one for the crystal, with no scattering calculated and the anharmonicity guessed from Poisson's ratio. In our test on 51 measured crystals, with r²SCAN's elastic constants, Slack's was typically off by a factor of 2.6, either way. The ground state's own program gives the stresses. Our own scripts fit the elastic constants to them, and apply the published formulas."}, "notes": ["Its strongest bonds join up in one direction at most, so the forces between its chains, molecules, ions or lone atoms set most of its speeds. Vibrations, which are left out, would soften those forces."], "structure": {"cell": {"a": 11.385, "b": 3.872, "c": 11.099}, "sites": [["Sb", "4c", 0.0245, 0.25, 0.1731], ["Sb", "4c", 0.3487, 0.25, 0.9649], ["S", "4c", 0.0499, 0.25, 0.6258], ["S", "4c", 0.2089, 0.25, 0.3073], ["S", "4c", 0.3753, 0.25, 0.559]], "relaxed_in": "rev-vdW-DF2", "starting_structure": "a measured one from the Crystallography Open Database"}, "values": {"longitudinal_sound_speed_of_a_polycrystal_in_km/s": 3.37, "shear_sound_speed_of_a_polycrystal_in_km/s": 1.9, "Debye_mean_of_the_sound_speeds_in_km/s": 2.04, "highest_sound_speed_in_any_direction_in_km/s": 4.45, "lowest_sound_speed_in_any_direction_in_km/s": 1.28, "acoustic_impedance_of_a_polycrystal_in_MRayl": 15.5, "Debye_temperature_from_the_elastic_constants_in_K": 209, "least_lattice_thermal_conductivity_at_300_K_by_Cahill's_model_in_W/(m_K)": 0.46, "lattice_thermal_conductivity_at_300_K_by_Slack's_formula_in_W/(m_K)": 1.0}, "notes_on_the_results": {"notes": ["Sound, from the elastic constants by VASP's rev-vdW-DF2: in a polycrystal 3.37 km/s lengthwise and 1.90 in shear, from a bulk modulus of 30.1 GPa, a shear modulus of 16.6 GPa and a density of 4.61 g/cm³. Its acoustic impedance is 15.5 MRayl.", "The three waves' speeds in km/s are 2.76, 1.83 and 1.28 along a; 4.45, 2.58 and 1.28 along b; 3.39, 2.58 and 1.83 along c. Over all directions they range from 1.28 to 4.45.", "Debye temperature: 209 K, from a mean speed of 2.04 km/s, which is over the single crystal's directions and weights the slowest waves most.", "Cahill's model gives 0.46 W/(m K) at 300 K for the conductivity that its lattice would have as a glass, which is roughly the least that it could have.", "Slack's formula gives 1 W/(m K) at 300 K, for 20 atoms in the primitive cell and a Grüneisen parameter of 1.59, which is only guessed from Poisson's ratio, 0.27. No scattering of phonons was calculated."]}, "run_times": {"this_calculation": ["The learned potential PET-OMat, finite-difference Hessian to precondition DFT's relaxation, 7 runs (20 atoms): 11 to 14 s each on 4 vCPUs, summing to 87 s.", "VASP, rev-vdW-DF2 relaxation in a fixed cell for the elastic constants, 7 runs (20 atoms, 40 k-points): from 4.2 min (2 steps) to 13 min (7 steps) on 32 vCPUs, summing to 53 min.", "Together these used 28 vCPU-hours."]}}